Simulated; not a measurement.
{"formula": "Zn2Co3O8", "space_group": "P6_3mc", "property": "magnetic ground state among collinear orders", "method": {"name": "r²SCAN+U (U = 2.3 eV on Co)", "program": "dft", "known_error": "On oxides and halides with a U in our tests, it told rightly whether a magnet has a net moment or is an antiferromagnet in 158 of 184, missed measured ordered moments by 0.3 μB on average, and gave an order to 10 of 11 that really have none. Its competing phases and elements may have used any of our builds. Put on one zero, their energies agreed within 0.13 meV per atom in nine of ten, but about one magnetic run in fifty ended in another state."}, "notes": ["The moments are spins alone, and a site's is that within a sphere whose radius is about 0.4 of its atom's shortest bond.", "A label such as O3 counts that element's sites, in the structure's order.", "In our tests on oxides, the gap in r²SCAN with a U missed measured ones by 0.5 eV on average, and was about as often too wide as too narrow."], "caution": "Some of these results are doubtful; see the notes after them.", "structure": {"cell": {"a": 5.644, "c": 9.217}, "sites": [["Zn", "2b", "1/3", "2/3", 0], ["Zn", "2b", "1/3", "2/3", 0.3957], ["Co", "6c", 0.1639, 0.8361, 0.6812], ["O", "2a", 0, 0, 0.0746], ["O", "2b", "1/3", "2/3", 0.7886], ["O", "6c", 0.1569, 0.8431, 0.2805], ["O", "6c", 0.4815, 0.5185, 0.5659]], "relaxed_in": "r²SCAN+U (U = 2.3 eV on Co)", "starting_structure": "a calculated one from the Materials Project"}, "values": {"magnetic_order": "antiferromagnetic", "kind_of_order_is_decided_in_this_method": true, "net_moment_μB_per_formula_unit": 0.0, "site_moments_μB": {"Co": [0.82, -0.82], "O3": [0.17, -0.17], "O1": [0.2, -0.2]}, "list_of_orders": [{"order": "the ground state's order (spins opposed in none of the Co–Co pairs at 2.78 Å, 2/3 at 2.87 Å and 1/3 at 4.88 Å)", "energy_meV_per_magnetic_atom": -1.4}, {"order": "spins opposed in none of the Co–Co pairs at 2.78 Å, 2/3 at 2.87 Å and 5/6 at 4.88 Å", "energy_meV_per_magnetic_atom": -0.4}, {"order": "parallel spins", "energy_meV_per_magnetic_atom": 0}, {"order": "spins opposed in none of the Co–Co pairs at 2.78 Å, none at 2.87 Å and 1/4 at 4.88 Å", "energy_meV_per_magnetic_atom": 0.4}]}, "ground_state": {"method": "r²SCAN+U", "program": "dft", "energy_above_hull_meV_per_atom": 112}, "notes_on_the_results": {"notes": ["By their coarse meshes of k-points, the list's energies can be several meV off.", "The crystal's relaxation began in space group P1 with 26 atoms in the primitive cell, and ended within 0.03 Å of the higher symmetry of space group P6_3mc.", "Learned potentials relaxed some other structures of this formula and put them higher, and DFT didn't calculate them, so one may still be lower.", "Spins are parallel out to 2.78 Å, and opposed in 2/3 of the Co–Co pairs at 2.87 Å.", "This is the lowest state found from 19 collinear starts. The list's distances and energies, per Co, are from rougher runs with fewer k-points, on the structure relaxed from parallel spins. With the two compared states relaxed and with the full k-points, this state lies 1.3 meV per Co below parallel spins. The list leaves out further states, from +0.7 up.", "The electrons with a U may settle in several states, and this is the lowest that a search found in this cell. A run that starts from free atoms' orbitals, with high parallel spins, ends instead in another insulating state with moments of 2.3 μB. That lies 56 meV per atom above the lowest state that a search of the orbitals finds, with both on a starting guess that a learned potential had relaxed and DFT hadn't."]}}